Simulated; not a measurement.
{"formula": "Ti3Zn7", "space_group": "C2/m", "property": "plasma frequency and Fermi velocity", "method": {"name": "r²SCAN", "program": "The DFT code and BoltzTraP2 26.3.1", "known_error": "In our tests on 28 metals, its plasma frequencies missed the measured ones by 13% in the median and were mostly too high, most of all in the magnets Fe and FeSn, at 1.7 and 2.6 times the measured."}, "notes": ["BoltzTraP2 interpolated the bands from 1130 irreducible k-points. The sums over the Fermi surface are at 300 K, without spin–orbit coupling. The plasma frequency is Drude's, unscreened. All electrons are taken to have one mean free path λ, which isn't calculated. Correlations that make electrons heavier are left out.", "These are the figures of the magnetic order that is given, and can change much with that order."], "caution": "The crystal's structure or ground state is in some doubt; see the notes after the results.", "values": {"plasma_frequency_eV": 3.17, "rms_fermi_velocity_1e5_m_per_s": 3.64, "resistivity_times_mean_free_path_1e-16_ohm_m2": 20.0, "lowest_plasma_frequency_eV": 2.67, "highest_plasma_frequency_eV": 3.54, "resistivity_times_mean_free_path_along_best_axis_1e-16_ohm_m2": 16.8, "resistivity_times_mean_free_path_along_worst_axis_1e-16_ohm_m2": 26.3, "spin_polarisation_of_current_percent": 6}, "structure": {"cell": {"a": 13.98, "b": 4.025, "c": 5.486, "beta": 107.71}, "sites": [["Ti", "2a", 0, 0, 0], ["Ti", "4i", 0.2038, 0, 0.6148], ["Zn", "2c", 0, 0, 0.5], ["Zn", "4i", 0.1981, 0, 0.1052], ["Zn", "4i", 0.393, 0, 0.1693], ["Zn", "4i", 0.4077, 0, 0.6786]], "relaxed_in": "r²SCAN", "starting_structure": "a calculated one from the Alexandria database"}, "ground_state": {"method": "r²SCAN", "program": "dft", "energy_above_hull_meV_per_atom": 70, "magnetic_order": "ferrimagnetic", "kind_of_order_is_decided_in_this_method": false}, "notes_on_the_results": {"notes": ["The plasma frequency is 3.54 eV along b, 3.23 at 9° from c and 2.67 at 9° from the normal to the bc plane, with a root mean square of 3.17.", "The resistivity times λ is 16.8 × 10⁻¹⁶ Ω m² along b, 19.1 at 9° from c and 26.3 at 9° from the normal to the bc plane, with a harmonic mean of 20.0.", "The mean plasma frequency is 2.31 eV for the majority spin and 2.17 eV for the minority spin, which add in squares. In these sums the two spins have 0.17 and 0.26 states per eV and atom, with root-mean-square velocities of 4.22 and 3.20 × 10⁵ m/s. With one relaxation time, the current's spin polarisation is 6%, in favour of the majority spin.", "The remaining notes are on the crystal's structure and ground state.", "The magnetic order is undecided, since the lowest states are too close to rank with confidence. DFT often gives a metal weak moments that the real one lacks, so this one's may not be real."]}, "run_times": {"this_property": ["r²SCAN single point with band energies, 5 runs (10 atoms, 768 k-points, spin-polarised): from 29 s (bands at 152 k-points) to 61 s (bands at 1,130 k-points) on 16 vCPUs (AMD EPYC), summing to 3.2 min.", "BoltzTraP2, band interpolation and Boltzmann transport, 3 runs (10 atoms, 13 bands): from 5 s (152 irreducible k-points) to 9 s (1,130 irreducible k-points) on 4 vCPUs (AMD EPYC), summing to 20 s.", "Together these used 52 vCPU-minutes."]}}